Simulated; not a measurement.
{"formula": "Li2Sc2IrPdSn2", "space_group": "P-4m2", "property": "Mössbauer parameters", "of": {"nucleus": "119Sn"}, "method": {"name": "r²SCAN", "program": "dft", "known_error": "In our tests its isomer shifts missed 27 measured ones by 0.12 mm/s on average, and its splittings were typically a quarter off, and too large for tin(II)."}, "notes": ["The parameters are for atoms at rest. Velocities are for the γ ray of 23.87 keV. The splitting has the sign of eQVzz, for the excited level's tabulated quadrupole moment Q of −132 mb (Stone, IAEA, INDC(NDS)-0833, 2021).", "The isomer shift is against CaSnO₃ or SnO₂, from the density at the nucleus by a straight line that is fitted to the measured shifts of 27 sites. How well it ranks similar crystals hasn't been tested.", "Spin–orbit coupling is left out, which can move the gradients at and beside Ir and Sn. In our tests it moved some heavy elements' by next to nothing, and Bi's in Bi₂Se₃ by over half.", "Where the asymmetry is near 1, the signs and Vzz's axis say little."], "values": {"sites": {"Sn": {"isomer_shift_mm_per_s": 1.42, "quadrupole_splitting_mm_per_s": -0.08, "Vzz_1e21_V_per_m2": 0.89, "asymmetry": 0.83, "Vzz_axis": "at right angles to c"}}}, "structure": {"cell": {"a": 4.577, "c": 6.483}, "sites": [["Li", "1a", 0, 0, 0], ["Li", "1c", 0.5, 0.5, 0.5], ["Sc", "2g", 0, 0.5, 0.2431], ["Ir", "1b", 0.5, 0.5, 0], ["Pd", "1d", 0, 0, 0.5], ["Sn", "2g", 0, 0.5, 0.7525]], "relaxed_in": "r²SCAN", "starting_structure": "a calculated one from the Open Quantum Materials Database"}, "ground_state": {"method": "r²SCAN", "program": "dft", "energy_above_hull_meV_per_atom": 0, "magnetic_order": "none"}, "notes_on_the_results": {"notes": ["By Löwdin's projections, Sn's valence shell holds 1.37 s and 3.47 p electrons, of which the p orbital along the axis of Vzz holds 1.17 electrons, and the two across it 1.15 each on average. These counts move charge from anions to cations, so they compare only between sites with like neighbours, and to about 0.03 electron. In our tests an imbalance of under 0.2 electron followed the gradient poorly. In a few test crystals an s electron was worth about +3.6 mm/s of shift, and a p electron −0.4."]}, "run_times": {"this_property": ["r²SCAN single point with electric field gradients (8 atoms, 2,916 k-points): 23 s on 16 vCPUs (Intel Xeon).", "r²SCAN single point with electric field gradients (8 atoms, 1,372 k-points): 59 s on 4 vCPUs (Intel Xeon).", "r²SCAN single point (8 atoms, 640 k-points): 35 s on 4 vCPUs (Intel Xeon).", "Together these used 12 vCPU-minutes."]}}